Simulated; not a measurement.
{"formula": "CaFe2Ga2C", "space_group": "P4/mmm", "property": "optical response and colour of a metal", "method": {"name": "r²SCAN", "program": "dft", "known_error": "In our tests on 21 metals, its reflectance near 633 nm missed the measured one by 4 percentage points in the median, but by 19 to 28 in copper, TiN and AuAl₂, and in an earlier test by 38 in VN."}, "notes": ["The spectrum is that of independent particles, without local fields or spin–orbit coupling. The free electrons' damping isn't calculated, but taken as 0.1 eV. The transitions between bands are smeared by 0.1 eV, and their lifetimes, which would smooth peaks and dips, are left out.", "A reflectance is a flat surface's at normal incidence, and the colour is that of its mirror reflection in daylight. They and ε are means over polarisations. The film is free-standing and has that mean ε, and the sunlight is AM1.5G. The sphere is far smaller than the wavelength, and a value for a range is a mean over photon energy. The dip is the lowest clear local minimum from 390 to 750 nm, and its place is only rough.", "These are the figures of the magnetic order that is given, and can change much with that order. The plasma energy and colour can be far off if the moments are false. Its magnetic order, with its orbitals, has less symmetry than the structure, and so adds to any difference between polarisations. Domains, or warmth, would average that part out.", "The lowest plasmon is taken as the first energy at which ε₁ rises through zero with an ε₂ under 2, or under 5 if that zero is sharp. The strongest peak of energy loss can lie far higher. Over 8 eV ε₁ often grazes zero, so the plasmon can be many eV wide, and another zero could have counted. Its energy hasn't been tested against measurement.", "The remaining notes are on the crystal's structure and ground state.", "r²SCAN puts the magnetic metals Cr, Fe and Co too low in energy beside many of their compounds, so one that has been made can seem unstable, most of all where that element is among its competing phases.", "r²SCAN can give a metal moments that are too large, or that the real one lacks, and can choose the wrong order."], "caution": "The crystal's structure or ground state is in some doubt; see the notes after the results.", "structure": {"cell": {"a": 3.898, "c": 5.661}, "sites": [["Ca", "1a", 0, 0, 0], ["Fe", "2e", 0, 0.5, 0.5], ["Ga", "2h", 0.5, 0.5, 0.2236], ["C", "1b", 0, 0, 0.5]], "relaxed_in": "r²SCAN", "starting_structure": "a calculated one from the Alexandria database"}, "values": {"unscreened_plasma_energy_of_free_electrons_eV": 2.56, "polarisation_of_plasmon_and_onset": "across c", "lowest_plasmon_eV": 15.31, "interband_onset_eV": null, "reflectance_percent": {"450 nm": 49, "550 nm": 44, "633 nm": 44, "650 nm": 44}, "permittivity_at_633_nm": {"ε1": 4.1, "ε2": 14}, "dip_in_reflectance": {"wavelength_nm": 580, "reflectance_percent": 43}, "interband_ε2": {"0.5 eV": 59, "0.75 eV": 40, "1 eV": 36, "1.25 eV": 22, "1.5 eV": 16, "2 eV": 14, "3 eV": 13, "5 eV": 8.2}, "colour_CIELAB": {"L*": 72, "a*": 1, "b*": -4, "C*": 4}, "sunlight_absorbed_by_an_opaque_piece_percent": 47, "daylight_through_a_10_nm_film_percent": 30, "width_of_hyperbolic_range_eV": null, "absorption_of_a_small_sphere_in_water_um2_per_um3": {"400 to 700 nm": 15, "700 to 1350 nm": 7.1}, "mean_interband_ε2_from_800_to_2500_nm": 33}, "ground_state": {"method": "r²SCAN", "program": "dft", "energy_above_hull_meV_per_atom": 168, "magnetic_order": "antiferromagnetic"}, "notes_on_the_results": {"notes": ["The free electrons' plasma energy is 2.56 eV (2.7 across c and 2.4 along c). The plasmon is given for light polarised across c, where the crystal conducts best. That polarisation's ε₁ first rises through zero at 0.76 eV, but with an ε₂ of 37 that is too damped to count as a plasmon. The lowest zero that is sharp, or has little loss, is the plasmon at 15.31 eV.", "For light polarised across c, the ε₂ of the transitions between bands is already over 1 at 0.3 eV, the lowest energy that is looked at, so no onset is given. A clear window, in which it stays under 1 just above the plasmon, is looked for only where the plasmon lies under 5 eV.", "At 633 nm, depending on the polarisation, the reflectance runs from 41 to 47%, a contrast of 6 points.", "The absorption of a small sphere of it in water has no strong, clear peak between 0.5 and 5 eV, but rises to 62 μm² per μm³ by 5 eV. The sphere's plasmon needs ε₁ near −3.5 and a small ε₂.", "From 1.24 eV to 1.84 eV, ε₁ is negative for one polarisation and positive for another, and that is the widest of several such stretches. But to count as hyperbolic it has to be larger in size than ε₂ in both, and no such range is 0.05 eV wide. Within that stretch it comes nearest at 1.56 eV, where ε is 2.4 + 18i across c and −3.9 + 12i along c.", "The order of its spins splits polarisations that the structure makes alike, so its contrast between polarisations and any hyperbolic range may owe something to that order, and aren't given as values.", "The remaining notes are on the crystal's structure and ground state.", "In its magnetic order, a distortion strains the crystal by up to 1.3%, which is averaged out in the structure that is given."]}, "run_times": {"this_property": ["r²SCAN single point with independent-particle optics (12 atoms, 500 k-points, 158 bands, k·p interpolation between the k-points, spin-polarised): 2.1 min on 16 vCPUs (AMD EPYC)."]}}